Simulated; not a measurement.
{"formula": "CaCuRhO4", "space_group": "C2/c", "property": "magnetic ground state among collinear orders", "method": {"name": "r²SCAN+U (U = 3 eV on Cu)", "program": "dft", "known_error": "It can choose the wrong order, or give one to a crystal that really has none, and on three antiferromagnets of divalent Cu in our tests, r²SCAN with a U made the strongest coupling 1.3 to 1.9 times the measured one. Its competing phases and elements may have used any of our builds. Put on one zero, their energies agreed within 0.13 meV per atom in nine of ten, but about one magnetic run in fifty ended in another state."}, "notes": ["The moments are spins alone, and a site's is that within a sphere whose radius is about 0.4 of its atom's shortest bond. That holds only a third to three quarters of a 4d or 5d ion's spin.", "A label such as O2 counts that element's sites, in the structure's order.", "With a U, an order of the d orbitals can distort a crystal far more than it really does."], "caution": "Some of these results are doubtful; see the notes after them.", "structure": {"cell": {"a": 6.841, "b": 9.986, "c": 5.707, "beta": 123.12}, "sites": [["Ca", "4e", 0, 0.3992, 0.25], ["Cu", "4a", 0, 0, 0], ["Rh", "4c", 0.25, 0.25, 0], ["O", "8f", 0.0682, 0.2513, 0.5829], ["O", "8f", 0.2346, 0.0475, 0.922]], "relaxed_in": "r²SCAN+U (U = 3 eV on Cu)", "starting_structure": "a calculated one from the Alexandria database"}, "values": {"magnetic_order": "ferromagnetic", "kind_of_order_is_decided_in_this_method": false, "net_moment_μB_per_formula_unit": 2.0, "magnetisation_T": 0.29, "site_moments_μB": {"Cu": 0.64, "Rh": 0.5, "O2": 0.17, "O1": 0.17}, "spin_polarisation_at_fermi_level_percent": -99, "whole_band_gap_of_the_insulating_spin_eV": 2.04, "list_of_orders": [{"order": "parallel spins", "energy_meV_per_magnetic_atom": 0}, {"order": "spins opposed in none of the Cu–Cu pairs at 2.85 Å and 1/4 of the Cu–Rh pairs at 3.03 Å", "energy_meV_per_magnetic_atom": 4.1}, {"order": "spins opposed in half of the Cu–Cu pairs at 2.85 Å and 1/4 of the Cu–Rh pairs at 3.03 Å", "energy_meV_per_magnetic_atom": 4.5}, {"order": "Cu opposed to Rh (spins opposed in none of the Cu–Cu pairs at 2.85 Å and all of the Cu–Rh pairs at 3.03 Å)", "energy_meV_per_magnetic_atom": 10.7}, {"order": "spins opposed in all of the Cu–Cu pairs at 2.85 Å and half of the Cu–Rh pairs at 3.03 Å", "energy_meV_per_magnetic_atom": 12.5}]}, "ground_state": {"method": "r²SCAN+U", "program": "dft", "energy_above_hull_meV_per_atom": 64}, "notes_on_the_results": {"notes": ["By their coarse meshes of k-points, the list's energies can be several meV off.", "The polarisation is averaged over about 0.1 eV, and is negative since it favours the minority spin.", "The crystal's relaxation began in space group Imma with 14 atoms in the primitive cell, and didn't keep that symmetry.", "The magnetic order is undecided, since the lowest states are too close to rank with confidence. One of them has opposed spins and no net moment, and the values are for another.", "This is the lowest state found from 34 collinear starts. The list's distances and energies, per Cu or Rh atom, are from rougher runs with fewer k-points, on one structure close to the final one. With the two compared states relaxed and with the full k-points, the best other state lies 3.8 meV per Cu or Rh atom higher. The gap depends on the order: in r²SCAN+U and on the same k-points, another state, with opposed spins and no net moment, has a gap of 0.44 eV. With the full k-points, and relaxed, the order of another kind that might have come closest (at +4.1 in the rougher runs) lies 3.8 meV per Cu or Rh atom above this state. The list leaves out further states.", "The electrons with a U may settle in several states, and this is the lowest that a search found in this cell. The orbitals with a U have less symmetry than the starting structure, and the atoms were free to follow.", "It is a half-metal, with its gap in the majority spin.", "The crystal comes out as a metal with its U, which suits insulators: a U favours moments, and an order of charges or orbitals that would open a gap can be missed.", "The ground state leaves out spin–orbit coupling, which is strong on Rh, and can change or remove the moments, and with them the order and any gap."]}}